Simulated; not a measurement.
{"material": "amorphous SiO₂/largely crystalline HfO₂ with an oxide layer of 50% Ba and 50% Ta", "family": "dipole layers between amorphous silica and largely crystalline hafnia", "design": {"dopant": "Ta", "codopant": "Ba", "share": 50}, "added_cations_1e14_per_cm2": {"Ba": 3.63, "Ta": 3.63}, "method": "Learned potentials made this structure. NEP89 quenched the two films, and PET-MAD relaxed them, and then, with every mass set to 25 u, melted the middle of the stack at 5000 K, held it at 3200 K for 4.5 ps, cooled it to 1400 K in 9 ps and then to 100 K, and relaxed it. r²SCAN at 500 eV (PAW, Γ point, dipole correction) then relaxed it for up to 12 steps, towards 0.12 eV/Å. Atoms tagged 0 stayed where the potentials put them, and those tagged 2 moved as one body. The undoped stacks' and crystalline oxides' values were calculated beforehand in the DFT code, with the same PAW files. A threshold shift is the vacuum step of a blank, which is the same stack with a layer of HfO₂, less this stack's.", "check_against_measurements": "This method missed its check: for six elements, differences between mean shifts were 0.32 V off, where 0.25 was allowed and predicting no change gives 0.44. That supports a large change's direction, and not its size. The other quantities are unchecked. No measured shift was compared for Ba.", "limits": "There is no silicon channel, gate metal or fixed charge, and the layer was put at the interface by hand. The potentials have no explicit long-range electrostatics. PET-MAD's energies favour large dipoles more than r²SCAN's do, so it probably exaggerates differences between layers. The slab's free faces can set its gap. The melt's height is fixed by an assumed volume for each oxide, which the added thickness mostly repeats.", "note": "This is one small glass. Its step scatters from glass to glass by 0.6 to 1.2 V, depending on the layer, so only the mean of many is a prediction. A state's shares are as the DFT code divides it among the atoms, and another division would give other shares.", "zero_of_the_shifts": "The blank only adds HfO₂ to HfO₂, which should shift nothing, yet its vacuum step lies 0.26 ± 0.05 V from that of the stack with no layer, for an unknown cause. So the zero of these shifts is unsure by about that much, and those from the blank were mostly more negative than the measured ones.", "threshold_shift_of_all_cells_V": {"mean": -0.731, "standard_error": 0.082, "cells": 128, "mean_from_the_stack_with_no_layer": -0.466}, "r2SCAN": {"vacuum_step_hafnia_less_silica_eV": -0.725, "slab_gap_eV": 3.896, "highest_filled_state_shares": {"O": 0.94, "Si": 0.05, "Hf": 0.0, "Ta": 0.0, "Ba": 0.0}, "lowest_empty_state_shares": {"O": 0.35, "Si": 0.01, "Hf": 0.04, "Ta": 0.58, "Ba": 0.01}, "threshold_shift_V": -0.446, "largest_force_left_eV_per_angstrom": 0.107, "dopants": {"Ba": {"effective_coordination_number": 4.67, "oxygen_bond_angstrom": 2.62, "share_of_its_oxygens_on_Si": 0.32, "share_of_its_oxygens_on_Hf": 0.42}, "Ta": {"effective_coordination_number": 5.25, "oxygen_bond_angstrom": 1.962, "share_of_its_oxygens_on_Si": 0.12, "share_of_its_oxygens_on_Hf": 0.53}}, "Si_O_Si_bridges": 46, "oxygens_on_one_Si": 4, "O_O_bonds": 0}, "structure_from_the_learned_potentials": {"cell_angstrom": [10.5, 10.5, 29.0], "elements": "O O O O O Si Si O O O O O O O Si O O Si O O O Si Si Si Si O O Si O O O Si O Si O O O O O O O Si O O O Si O Si O O Si Si O O Si O Si O O Si Si O O O Si O Si O O Si O Si Hf Hf Hf Hf Hf O O O O Hf O O Hf O Hf Hf Hf O O O O Hf O Hf O O O O O O O O O O O O O O O Hf Hf O Hf O Hf O O O Hf O Hf O O O O Hf O Hf O Hf Hf Hf O O O O O O O O O Hf O O O O Ta O Ba O Ba Ba Ta O O O O O Ba O Ta O Ta O", "tags": "1110111100111110000111101000101100000110110110000100000100101100011000012121212121222121221112221112222122112112122122121111221111112122122122111111111111111111111111", "positions_angstrom": [[3.93, 0.974, 12.097], [2.402, 7.591, 10.213], [2.192, 4.652, 9.764], [6.349, 4.383, 5.494], [7.034, 8.997, 9.046], [3.15, 7.337, 11.659], [2.003, 4.536, 11.359], [4.733, 7.366, 11.328], [3.03, 7.819, 5.847], [0.044, 4.913, 8.225], [10.439, 0.377, 9.55], [8.238, 4.304, 11.501], [8.138, 10.1, 11.457], [5.919, 5.159, 11.283], [1.035, 0.422, 10.738], [4.617, 9.996, 6.015], [5.6, 1.878, 5.501], [1.66, 4.864, 8.281], [2.139, 3.711, 7.249], [2.736, 8.28, 12.888], [7.361, 7.583, 11.235], [6.676, 3.701, 11.32], [2.459, 8.834, 9.168], [7.954, 4.515, 5.759], [6.066, 6.642, 10.735], [3.749, 8.804, 8.196], [10.024, 2.492, 7.18], [2.183, 3.877, 5.628], [6.45, 2.982, 9.815], [4.959, 3.397, 7.574], [0.173, 10.356, 12.063], [9.552, 3.446, 11.175], [3.728, 3.622, 5.198], [8.817, 10.15, 5.895], [9.662, 0.844, 5.163], [1.021, 2.878, 5.033], [1.15, 9.013, 8.193], [6.292, 2.795, 12.529], [6.245, 6.576, 9.11], [2.187, 6.271, 7.686], [0.388, 4.284, 11.672], [3.302, 2.037, 11.162], [5.723, 0.973, 7.973], [9.452, 8.531, 9.768], [2.302, 10.032, 10.253], [6.803, 7.678, 8.046], [1.872, 5.429, 5.22], [10.202, 9.527, 8.677], [5.679, 7.827, 6.877], [1.647, 1.877, 10.903], [5.149, 3.364, 5.946], [10.038, 2.383, 5.552], [9.385, 9.998, 7.396], [8.171, 4.303, 7.374], [5.798, 0.552, 6.391], [3.975, 2.163, 9.676], [9.48, 3.697, 8.122], [8.848, 3.365, 5.013], [9.402, 2.044, 11.951], [4.233, 8.568, 6.682], [7.95, 8.869, 10.393], [9.44, 3.107, 9.605], [7.244, 10.468, 6.012], [8.555, 5.945, 5.242], [9.135, 7.288, 5.962], [3.129, 3.524, 11.902], [5.315, 2.368, 8.8], [8.223, 7.359, 7.32], [0.26, 7.228, 6.139], [1.817, 6.752, 6.175], [8.934, 8.699, 5.16], [9.163, 0.523, 12.379], [1.034, 1.284, 23.551], [5.016, 4.981, 19.838], [3.629, 3.035, 22.466], [0.054, 8.267, 19.785], [8.877, 6.534, 22.443], [10.3, 10.191, 16.263], [2.512, 4.783, 22.171], [3.882, 6.545, 20.416], [7.757, 4.785, 22.158], [2.686, 3.055, 18.384], [4.999, 3.039, 23.94], [7.442, 10.029, 23.976], [6.294, 1.283, 23.562], [9.097, 10.064, 20.277], [3.63, 6.536, 22.464], [8.007, 3.002, 18.423], [8.875, 10.034, 22.442], [2.186, 3.032, 23.987], [9.227, 4.704, 18.335], [2.708, 2.554, 16.313], [4.676, 9.444, 14.594], [6.294, 4.784, 23.56], [10.244, 3.034, 23.918], [1.038, 4.782, 23.553], [1.343, 1.219, 18.094], [9.18, 1.18, 18.182], [2.709, 10.011, 16.564], [5.039, 1.291, 21.981], [5.039, 8.285, 21.979], [7.443, 6.534, 23.974], [2.184, 6.535, 23.98], [3.844, 1.188, 18.414], [7.758, 8.284, 22.155], [10.286, 1.288, 21.961], [6.672, 4.538, 18.619], [9.116, 2.934, 20.226], [10.287, 8.288, 21.963], [3.25, 7.36, 15.95], [1.261, 2.968, 19.964], [6.295, 8.282, 23.558], [7.874, 6.421, 18.634], [7.442, 3.036, 23.976], [1.038, 8.285, 23.551], [3.762, 4.935, 18.246], [3.627, 10.038, 22.463], [4.998, 10.038, 23.935], [6.363, 6.525, 20.081], [2.183, 10.035, 23.984], [2.624, 9.926, 18.614], [1.186, 6.512, 19.658], [5.096, 1.129, 19.919], [6.314, 9.938, 20.069], [10.245, 6.536, 23.917], [4.998, 6.536, 23.939], [4.142, 3.069, 20.195], [5.191, 8.184, 19.848], [1.143, 10.026, 20.067], [2.312, 6.597, 17.769], [3.841, 9.981, 20.347], [0.171, 4.743, 19.74], [8.875, 3.035, 22.443], [0.024, 1.247, 19.778], [2.511, 1.287, 22.168], [10.286, 4.783, 21.965], [8.055, 2.642, 16.369], [2.513, 8.288, 22.17], [5.037, 4.789, 21.98], [0.965, 8.413, 14.912], [10.242, 10.04, 23.917], [7.758, 1.284, 22.165], [9.178, 6.573, 20.231], [7.764, 10.013, 18.666], [10.498, 2.094, 15.492], [6.697, 1.558, 18.835], [2.182, 0.387, 14.382], [0.612, 6.554, 16.564], [8.882, 0.95, 15.848], [1.241, 8.447, 18.06], [4.895, 1.586, 14.18], [9.213, 8.455, 18.232], [6.377, 7.967, 15.63], [9.849, 4.578, 15.766], [10.053, 8.113, 16.246], [7.548, 10.297, 16.564], [1.334, 4.546, 17.981], [8.985, 7.981, 14.732], [8.357, 6.599, 16.706], [8.688, 0.522, 13.936], [0.028, 7.718, 12.722], [2.361, 5.947, 12.086], [1.583, 1.084, 15.985], [6.656, 8.213, 18.276], [2.924, 8.903, 14.865], [3.754, 8.179, 18.431]]}, "structure_after_r2SCAN": {"cell_angstrom": [10.5, 10.5, 29.0], "elements": "O O O O O Si Si O O O O O O O Si O O Si O O O Si Si Si Si O O Si O O O Si O Si O O O O O O O Si O O O Si O Si O O Si Si O O Si O Si O O Si Si O O O Si O Si O O Si O Si Hf Hf Hf Hf Hf O O O O Hf O O Hf O Hf Hf Hf O O O O Hf O Hf O O O O O O O O O O O O O O O Hf Hf O Hf O Hf O O O Hf O Hf O O O O Hf O Hf O Hf Hf Hf O O O O O O O O O Hf O O O O Ta O Ba O Ba Ba Ta O O O O O Ba O Ta O Ta O", "tags": "1110111100111110000111101000101100000110110110000100000100101100011000012121212121222121221112221112222122112112122122121111221111112122122122111111111111111111111111", "positions_angstrom": [[4.169, 0.862, 11.962], [2.352, 7.441, 10.078], [2.205, 4.543, 9.733], [6.349, 4.383, 5.494], [6.981, 8.987, 9.025], [3.179, 7.18, 11.469], [2.059, 4.384, 11.326], [4.737, 7.259, 11.089], [3.03, 7.819, 5.847], [0.044, 4.913, 8.225], [10.493, 0.356, 9.557], [8.299, 4.216, 11.485], [8.098, 10.112, 11.312], [6.006, 5.118, 11.312], [1.076, 0.297, 10.765], [4.617, 9.996, 6.015], [5.6, 1.878, 5.501], [1.66, 4.864, 8.281], [2.139, 3.711, 7.249], [2.788, 8.166, 12.638], [7.379, 7.536, 11.179], [6.717, 3.635, 11.35], [2.449, 8.763, 9.141], [7.954, 4.515, 5.759], [6.126, 6.558, 10.659], [3.749, 8.804, 8.196], [10.024, 2.492, 7.18], [2.183, 3.877, 5.628], [6.421, 2.942, 9.845], [4.959, 3.397, 7.574], [0.156, 10.183, 12.009], [9.593, 3.332, 11.157], [3.728, 3.622, 5.198], [8.817, 10.15, 5.895], [9.662, 0.844, 5.163], [1.021, 2.878, 5.033], [1.15, 9.013, 8.193], [6.388, 2.76, 12.594], [6.339, 6.485, 9.047], [2.187, 6.271, 7.686], [0.444, 4.146, 11.664], [3.385, 1.917, 11.148], [5.723, 0.973, 7.973], [9.43, 8.501, 9.716], [2.329, 9.9, 10.282], [6.803, 7.678, 8.046], [1.872, 5.429, 5.22], [10.202, 9.527, 8.677], [5.679, 7.827, 6.877], [1.72, 1.719, 11.022], [5.149, 3.364, 5.946], [10.038, 2.383, 5.552], [9.385, 9.998, 7.396], [8.171, 4.303, 7.374], [5.798, 0.552, 6.391], [3.931, 2.121, 9.616], [9.48, 3.697, 8.122], [8.848, 3.365, 5.013], [9.449, 1.933, 11.943], [4.233, 8.568, 6.682], [7.927, 8.837, 10.338], [9.468, 3.045, 9.581], [7.244, 10.468, 6.012], [8.555, 5.945, 5.242], [9.135, 7.288, 5.962], [3.203, 3.404, 11.871], [5.299, 2.353, 8.799], [8.223, 7.359, 7.32], [0.26, 7.228, 6.139], [1.817, 6.752, 6.175], [8.934, 8.699, 5.16], [9.171, 0.39, 12.286], [1.291, 0.694, 23.2], [5.235, 4.406, 19.49], [3.886, 2.445, 22.115], [0.281, 7.703, 19.446], [9.134, 5.945, 22.092], [10.493, 9.673, 15.967], [2.769, 4.193, 21.82], [4.111, 5.966, 20.061], [8.014, 4.196, 21.807], [2.911, 2.507, 18.052], [5.256, 2.449, 23.589], [7.698, 9.439, 23.625], [6.55, 0.693, 23.211], [9.334, 9.487, 19.929], [3.886, 5.946, 22.112], [8.213, 2.468, 18.145], [9.132, 9.444, 22.091], [2.443, 2.442, 23.636], [9.448, 4.143, 18.005], [2.935, 2.031, 15.995], [4.873, 8.951, 14.314], [6.551, 4.194, 23.209], [10.501, 2.444, 23.567], [1.295, 4.192, 23.202], [1.556, 0.678, 17.778], [9.394, 0.634, 17.847], [2.884, 9.513, 16.249], [5.296, 0.701, 21.63], [5.296, 7.695, 21.628], [7.7, 5.945, 23.623], [2.441, 5.945, 23.629], [4.068, 0.614, 18.06], [8.015, 7.694, 21.804], [10.543, 0.698, 21.61], [6.88, 3.961, 18.304], [9.362, 2.356, 19.902], [10.544, 7.698, 21.612], [3.422, 6.823, 15.594], [1.498, 2.413, 19.635], [6.552, 7.692, 23.207], [8.101, 5.854, 18.302], [7.699, 2.446, 23.625], [1.295, 7.696, 23.2], [3.993, 4.37, 17.886], [3.884, 9.448, 22.112], [5.255, 9.448, 23.584], [6.591, 5.95, 19.732], [2.44, 9.445, 23.633], [2.838, 9.364, 18.285], [1.42, 5.96, 19.303], [5.311, 0.556, 19.572], [6.525, 9.357, 19.756], [10.502, 5.946, 23.566], [5.255, 5.946, 23.588], [4.369, 2.492, 19.845], [5.402, 7.604, 19.495], [1.372, 9.461, 19.735], [2.509, 6.034, 17.403], [4.067, 9.4, 19.995], [0.407, 4.189, 19.394], [9.132, 2.445, 22.092], [0.262, 0.693, 19.448], [2.768, 0.697, 21.817], [10.543, 4.193, 21.614], [8.204, 2.156, 16.122], [2.77, 7.698, 21.819], [5.294, 4.199, 21.629], [1.146, 7.907, 14.635], [10.499, 9.45, 23.566], [8.014, 0.694, 21.814], [9.422, 6.0, 19.891], [7.958, 9.438, 18.37], [10.658, 1.597, 15.227], [6.938, 0.983, 18.551], [2.364, -0.068, 14.085], [0.777, 5.996, 16.245], [9.05, 0.456, 15.706], [1.442, 7.897, 17.708], [5.145, 1.141, 14.119], [9.415, 7.868, 17.905], [6.563, 7.401, 15.319], [9.959, 4.083, 15.355], [10.26, 7.594, 15.949], [7.704, 9.75, 16.297], [1.556, 3.99, 17.646], [9.134, 7.531, 14.462], [8.515, 6.007, 16.364], [8.66, 0.22, 13.795], [0.077, 7.468, 12.444], [2.436, 5.809, 11.993], [1.746, 0.604, 15.675], [6.867, 7.647, 17.955], [3.12, 8.436, 14.612], [3.953, 7.613, 18.082]]}, "run_times": ["melt and quench of 2 cells with the learned potential PET-MAD, 64 runs (166 atoms): 1,967 to 9,373 s each on 4 vCPUs (AMD EPYC, Intel Xeon).", "r²SCAN relaxation, 128 runs (166 atoms): 128 to 1,095 s each on 16 vCPUs (AMD EPYC, Intel Xeon).", "HSE06 single point, 4 runs (166 atoms): 546 to 1,048 s each on 16 vCPUs (AMD EPYC, Intel Xeon)."]}